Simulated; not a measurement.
{"formula": "Ba3SiS5", "space_group": "Pnma", "property": "Bader charges", "method": {"name": "r²SCAN+rVV10, with Bader's analysis of the density", "program": "our DFT code", "known_error": "In our tests on over 100 crystals, our DFT code's and VASP's mean charges of an element differed by 0.01 e in the median, and by about 0.3 e at most, in perchlorates, where our DFT code's match a calculation with all the electrons."}, "notes": ["A Bader charge is not an oxidation state: in a salt it's usually smaller, and in an alloy it also counts how the atoms share the space.", "Our own script averages the atoms' charges, and gives any maximum of the density on a bond between two like atoms of a non-metal or metalloid to those atoms.", "The remaining notes are on the crystal's structure and ground state.", "The gap in r²SCAN+rVV10 is typically 20 to 30% too narrow, by our tests."], "structure": {"cell": {"a": 11.941, "b": 9.478, "c": 8.545}, "sites": [["Ba", "4c", 0.0225, 0.25, 0.1128], ["Ba", "8d", 0.1815, 0.0193, 0.5763], ["Si", "4c", 0.4024, 0.25, 0.8062], ["S", "4c", 0.2266, 0.25, 0.8497], ["S", "4c", 0.2664, 0.25, 0.3178], ["S", "4c", 0.4946, 0.25, 0.0161], ["S", "8d", 0.0554, 0.5644, 0.1851]], "relaxed_in": "r²SCAN+rVV10", "starting_structure": "a measured one from the Crystallography Open Database"}, "values": {"mean_charges_e": {"Ba": 1.5, "Si": 2.73, "S": -1.44}, "mean_basin_volumes_Å3": {"Ba": 26.3, "Si": 5.2, "S": 31.5}}, "ground_state": {"method": "r²SCAN+rVV10", "program": "our DFT code", "energy_above_hull_meV_per_atom": 0, "magnetic_order": "none"}, "run_times": {"this_property": ["Our DFT code, r²SCAN+rVV10 single point with Bader charges (36 atoms, 54 k-points): 31 s on 16 vCPUs (AMD EPYC)."]}}